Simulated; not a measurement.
{"formula": "CsNbWO6", "space_group": "Imma", "property": "orbital make-up of the electronic states", "method": {"name": "r²SCAN, with Löwdin's projections of the states", "program": "our DFT code", "known_error": "In our tests on 61 crystals, our DFT code and VASP agreed within 0.05 eV on a centre and 1 point on a share nine times in ten, but another choice of orbitals often changes a share by 10 to 60% of itself, and typically moves a centre by 0.1 eV, or by 0.3 for an early metal's d and 0.7 for a metal's p."}, "notes": ["Our DFT code projects the states on free atoms' orbitals, made orthogonal by Löwdin's method, and our own script averages over energy, so counts and shares are approximate.", "A shell's centre is the mean energy of the middle 80% of its filled states, over all its element's atoms, and its marks are the means around their 10% and 90% points. Its count includes its share of the bonds, so a formally empty shell has one too.", "What a shell has below the lowest energy that is counted, as in the 2s bands of N, O and F, is left out, so its count can be short.", "Energies are from the valence-band top, and states are counted down to −12 eV, or −17 for Cs 5p. A shell may have gaps between its marks, so its centre is a mean and needn't be a level. Weight in a distant band can pull a mark far out, and the centre too.", "The shares of the highest filled and the lowest empty state are means over any states that are degenerate with them. Those within 0.3 eV can differ, since a flatter band nearby can outweigh that state.", "The rest of the states lies in shells that aren't named, such as most elements' outer s, or in no orbital, as between the atoms. Most metals' empty p shells aren't projected on, so their neighbours' counts and shares take in part of that weight.", "The empty d shell of Cs isn't projected on, so the other atoms' shares take in part of that weight.", "These states are calculated without spin–orbit coupling, which would split Cs 5p and W 5d.", "The remaining notes are on the crystal's structure and ground state.", "In a wide-gap oxide of Ti, V, Nb, Ta, Mo or W, the gap in r²SCAN is typically 0 to 15% below the measured edge of absorption, by our tests.", "With spin–orbit coupling a gap in r²SCAN is usually too narrow, so it needn't be nearer the real one than the gap without."], "structure": {"cell": {"a": 7.312, "b": 7.383, "c": 10.416}, "sites": [["Cs", "4e", 0, 0.25, 0.6274], ["Nb", "4a", 0, 0, 0], ["W", "4c", 0.25, 0.25, 0.25], ["O", "4e", 0, 0.25, 0.3074], ["O", "4e", 0, 0.25, 0.9372], ["O", "16j", 0.1895, 0.0688, 0.1277]], "relaxed_in": "r²SCAN", "starting_structure": "a calculated one from the Materials Project"}, "values": {"filled_shells": {"Cs 5p": {"electrons_per_atom": 6.0, "centre_eV": -6.21, "lower_mark_eV": -6.4, "upper_mark_eV": -5.5}, "Nb 4d": {"electrons_per_atom": 2.5, "centre_eV": -3.32, "lower_mark_eV": -5.4, "upper_mark_eV": -1.4}, "W 5d": {"electrons_per_atom": 3.0, "centre_eV": -4.14, "lower_mark_eV": -5.9, "upper_mark_eV": -1.9}, "O 2p": {"electrons_per_atom": 4.9, "centre_eV": -2.16, "lower_mark_eV": -4.9, "upper_mark_eV": -0.4}}, "shares_within_0.3_eV_of_the_valence_band_top_percent": {"O 2p": 97, "Nb 4d": 1, "the rest": 2}, "shares_within_0.3_eV_of_the_conduction_band_bottom_percent": {"W 5d": 57, "O 2p": 26, "Nb 4d": 14, "the rest": 4}, "shares_of_the_highest_filled_state_percent": {"O 2p": 98, "the rest": 1}, "shares_of_the_lowest_empty_state_percent": {"W 5d": 55, "Nb 4d": 21, "O 2p": 20, "the rest": 4}}, "ground_state": {"method": "r²SCAN", "program": "our DFT code", "energy_above_hull_meV_per_atom": 0, "magnetic_order": "none"}, "notes_on_the_results": {"notes": ["The highest energy at which Cs 5p holds most of the states is −5.96 eV, with no empty range between that and the next filled states."]}, "run_times": {"this_property": ["Our DFT code, r²SCAN single point with density of states (18 atoms, 5×5×5 k-mesh, 11×11×11 k-mesh for the density of states): 62 s on 16 vCPUs (AMD EPYC)."]}}